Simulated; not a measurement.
{"material": "amorphous Be₀.₇Zr₀.₃O₁.₃ on GaN", "family": "amorphous insulators on GaN and silicon carbide", "design": {"channel": "GaN", "host": "Be", "guest": "Zr", "share": 0.3, "nitrogen": 0}, "what": "one cell of amorphous Be₀.₇Zr₀.₃O₁.₃", "formula": "Be38Zr16O70", "method": "Quenched from the melt with the learned potential PET-MAD, which also gave the vibrations, and relaxed with its cell in r²SCAN (our DFT code). The gap with vibrations is from one snapshot, so its difference from the gap at rest is noisy. A gap is at Γ. It passes over one filled level for every 20 anions, and up to as many empty ones that are spread over fewer than ten atoms. The optical permittivity is from r²SCAN in VASP.", "check_against_measurements": {"summary": "Barriers for holes were compared with 18 photoemission values from three groups, mostly of simple oxides on GaN. A change of insulator within one group's values was 0.63 eV off, against 1.03 eV for predicting no change, but among the metal oxides alone it was hardly better than predicting no change. Barriers for electrons failed the same check (1.6 eV off, no better than no change), and oxynitrides, the interface's own dipole and the other properties are unchecked.", "properties": {"barrier for holes": {"bar": "missed, with an error in a change of 0.63 eV, where 0.5 was allowed and predicting no change gives 1.03", "least_change_taken_as_resolved": "0.65 eV"}}, "failed": {"barrier for electrons": "an error in a change of 1.63 eV, against a bar of 0.50 and 1.60 for predicting no change"}}, "known_limit": "Against 12 measured cases on GaN and SiC, ten of this method's conduction edges were within about 0.8 eV, as often high as low. MgO's was about 3 eV too low, and that of an oxide of Al and Ti 1.5 eV too high. So a change in the barrier for electrons between insulators was no better than predicting none.", "caveats": ["By our own rule, a cell is partly crystallised if its cations' strongest Bragg peak is over half a perfect crystal's. Glassy ones have 0.15 to 0.4 of it, and some lie between.", "The hybrid's gaps of these glasses can miss those of real films by about 2 eV either way. Silica's is 9.9 eV against a measured 8.9 (Afanas'ev and Stesmans, 2000), and MgO's barriers on GaN are 2.3 eV for holes and 0.1 for electrons, against a measured 1.2 and 2.8 (Supardan and colleagues, 2019)."], "quench_ps": 14.7, "partly_crystallised": false, "density_g_cm3": 3.838, "optical_permittivity_zz": 3.574, "gap_ev": {"r2scan": 4.633, "hse06": 5.759, "dielectric_dependent_pbe0": 6.817, "dielectric_dependent_pbe0_with_vibrations": 6.834}, "cations": {"Be": {"anions_around": 3.605, "median_bond_angstrom": 1.612}, "Zr": {"anions_around": 6.75, "median_bond_angstrom": 2.146}}, "largest_force_left_ev_angstrom": 0.046, "structure_from_learned_potential": {"lattice_angstrom": [[10.832, 0.0, 0.0], [0.0, 10.832, 0.0], [0.0, 0.0, 10.832]], "sites_fractional": [["O", 0.6655, 0.4326, 0.1319], ["O", 0.0766, 0.8543, 0.3625], ["O", 0.8587, 0.8939, 0.2285], ["O", 0.6573, 0.8186, 0.0977], ["Be", 0.6935, 0.9245, 0.6651], ["O", 0.2175, 0.9027, 0.9086], ["Be", 0.62, 0.7223, 0.5144], ["O", 0.1891, 0.6418, 0.4456], ["Be", 0.817, 0.4112, 0.8344], ["O", 0.7744, 0.0198, 0.028], ["O", 0.3953, 0.4724, 0.3273], ["O", 0.4763, 0.8517, 0.9458], ["Be", 0.4291, 0.5966, 0.6075], ["O", 0.516, 0.5869, 0.722], ["Be", 0.4911, 0.5144, 0.8565], ["O", 0.957, 0.3017, 0.4806], ["Be", 0.3382, 0.9144, 0.4491], ["Be", 0.5099, 0.8564, 0.0875], ["Be", 0.2601, 0.4425, 0.7392], ["Be", 0.5087, 0.9508, 0.6073], ["Zr", 0.9071, 0.7301, 0.7043], ["Zr", 0.235, 0.4014, 0.266], ["Be", 0.0637, 0.371, 0.4295], ["Be", 0.9548, 0.7777, 0.1681], ["O", 0.4388, 0.9971, 0.1228], ["Be", 0.9269, 0.5175, 0.2585], ["Zr", 0.8056, 0.0804, 0.2405], ["O", 0.057, 0.4666, 0.3249], ["Be", 0.7888, 0.8762, 0.0827], ["O", 0.2596, 0.1507, 0.9357], ["O", 0.7629, 0.1351, 0.8203], ["Be", 0.5273, 0.1158, 0.1464], ["O", 0.9392, 0.5451, 0.6387], ["O", 0.0031, 0.7762, 0.5517], ["Zr", 0.3952, 0.2876, 0.946], ["O", 0.5499, 0.3765, 0.8812], ["Be", 0.9944, 0.4585, 0.7495], ["Be", 0.338, 0.9655, 0.2211], ["O", 0.2836, 0.3304, 0.0986], ["O", 0.3446, 0.8583, 0.3177], ["O", 0.53, 0.2362, 0.0675], ["O", 0.9163, 0.3355, 0.7266], ["Be", 0.9883, 0.4505, 0.019], ["Be", 0.2849, 0.9368, 0.6551], ["O", 0.6278, 0.0548, 0.6257], ["O", 0.7242, 0.2464, 0.5639], ["O", 0.2577, 0.068, 0.7053], ["O", 0.1485, 0.1331, 0.4779], ["O", 0.825, 0.8987, 0.6106], ["O", 0.1087, 0.805, 0.1268], ["O", 0.2518, 0.2946, 0.7276], ["Be", 0.6281, 0.3415, 0.0144], ["Zr", 0.0419, 0.8765, 0.9468], ["O", 0.7123, 0.4261, 0.7249], ["O", 0.9687, 0.0795, 0.3536], ["O", 0.5578, 0.6126, 0.9434], ["O", 0.0406, 0.1574, 0.815], ["Zr", 0.3948, 0.6655, 0.3189], ["O", 0.6135, 0.1024, 0.2576], ["Zr", 0.5668, 0.7637, 0.8066], ["O", 0.1123, 0.5605, 0.0151], ["Be", 0.803, 0.373, 0.1039], ["Be", 0.668, 0.4442, 0.2857], ["Zr", 0.616, 0.2412, 0.7341], ["O", 0.7721, 0.3338, 0.9553], ["Zr", 0.296, 0.2127, 0.5594], ["Zr", 0.575, 0.1578, 0.4437], ["O", 0.2242, 0.5973, 0.223], ["Be", 0.1858, 0.168, 0.793], ["O", 0.6867, 0.571, 0.5412], ["O", 0.1322, 0.2411, 0.2657], ["O", 0.9892, 0.6563, 0.2437], ["O", 0.2019, 0.0221, 0.2262], ["O", 0.4162, 0.9, 0.7193], ["O", 0.0399, 0.7176, 0.8328], ["O", 0.4609, 0.7219, 0.1545], ["Zr", 0.8905, 0.8712, 0.4235], ["O", 0.8393, 0.2314, 0.1469], ["Be", 0.4688, 0.3578, 0.3617], ["Be", 0.0401, 0.5893, 0.8864], ["Be", 0.9972, 0.1572, 0.4801], ["Be", 0.1361, 0.7851, 0.4837], ["O", 0.1322, 0.4904, 0.7991], ["O", 0.9004, 0.4716, 0.1268], ["O", 0.7345, 0.6746, 0.7585], ["Be", 0.7258, 0.0141, 0.8911], ["Be", 0.7799, 0.1116, 0.5575], ["O", 0.6076, 0.5883, 0.2964], ["Be", 0.1206, 0.1071, 0.3348], ["O", 0.744, 0.7517, 0.4197], ["O", 0.8088, 0.4925, 0.3552], ["Be", 0.1227, 0.6548, 0.1329], ["O", 0.9249, 0.5012, 0.8831], ["O", 0.9423, 0.9234, 0.7994], ["O", 0.6065, 0.338, 0.3658], ["Be", 0.9158, 0.9849, 0.6807], ["Zr", 0.8206, 0.4188, 0.5527], ["O", 0.4846, 0.147, 0.8415], ["Be", 0.7242, 0.6077, 0.397], ["O", 0.3916, 0.2392, 0.3828], ["O", 0.7539, 0.0515, 0.4274], ["Zr", 0.894, 0.1765, 0.9567], ["O", 0.0173, 0.0526, 0.0432], ["O", 0.893, 0.7867, 0.0355], ["Zr", 0.1467, 0.1803, 0.0901], ["O", 0.4849, 0.2514, 0.6018], ["Be", 0.1378, 0.8889, 0.2418], ["Zr", 0.3711, 0.9908, 0.8809], ["Zr", 0.624, 0.6374, 0.1128], ["O", 0.2005, 0.3836, 0.4763], ["Be", 0.6641, 0.562, 0.688], ["O", 0.924, 0.1078, 0.6073], ["O", 0.3111, 0.5242, 0.6292], ["Be", 0.1052, 0.6094, 0.3286], ["Be", 0.2248, 0.5238, 0.5204], ["O", 0.0353, 0.3064, 0.0129], ["O", 0.3419, 0.4721, 0.8829], ["O", 0.597, 0.827, 0.6111], ["Be", 0.9644, 0.2061, 0.7095], ["O", 0.6808, 0.9097, 0.8128], ["O", 0.4707, 0.6743, 0.4905], ["O", 0.4332, 0.0152, 0.4953], ["O", 0.2441, 0.8668, 0.5427], ["Be", 0.2084, 0.5048, 0.9211]]}, "structure_after_r2scan": {"lattice_angstrom": [[10.876, 0.108, 0.064], [0.108, 10.654, 0.087], [0.064, 0.087, 10.913]], "sites_fractional": [["O", 0.6658, 0.4337, 0.1348], ["O", 0.0852, 0.8546, 0.3629], ["O", 0.8607, 0.8985, 0.2263], ["O", 0.6582, 0.8182, 0.1007], ["Be", 0.6919, 0.9261, 0.659], ["O", 0.2145, 0.8993, 0.924], ["Be", 0.6163, 0.7215, 0.516], ["O", 0.1934, 0.6403, 0.4397], ["Be", 0.8178, 0.4154, 0.835], ["O", 0.7776, 0.0189, 0.0196], ["O", 0.3921, 0.4703, 0.3216], ["O", 0.481, 0.8581, 0.9478], ["Be", 0.4284, 0.596, 0.6091], ["O", 0.5141, 0.5869, 0.7236], ["Be", 0.4908, 0.5123, 0.8567], ["O", 0.962, 0.3028, 0.4836], ["Be", 0.3354, 0.913, 0.4552], ["Be", 0.5105, 0.8609, 0.089], ["Be", 0.2584, 0.4362, 0.7316], ["Be", 0.5034, 0.9505, 0.6133], ["Zr", 0.906, 0.7296, 0.7058], ["Zr", 0.2314, 0.4052, 0.2623], ["Be", 0.064, 0.3759, 0.4276], ["Be", 0.952, 0.7746, 0.1696], ["O", 0.4414, 0.9993, 0.1291], ["Be", 0.9184, 0.5253, 0.2666], ["Zr", 0.8114, 0.0841, 0.2475], ["O", 0.0532, 0.474, 0.3227], ["Be", 0.7881, 0.8782, 0.0826], ["O", 0.2585, 0.1567, 0.9336], ["O", 0.7605, 0.1412, 0.8193], ["Be", 0.534, 0.1115, 0.1526], ["O", 0.9398, 0.5437, 0.6385], ["O", 0.0055, 0.7667, 0.5509], ["Zr", 0.403, 0.2831, 0.955], ["O", 0.5541, 0.3742, 0.8858], ["Be", 0.9967, 0.4572, 0.7499], ["Be", 0.3395, 0.9677, 0.225], ["O", 0.2839, 0.3319, 0.0986], ["O", 0.3493, 0.8619, 0.3245], ["O", 0.5394, 0.2335, 0.0718], ["O", 0.9192, 0.3339, 0.7331], ["Be", 0.983, 0.4576, 0.0184], ["Be", 0.2837, 0.928, 0.6594], ["O", 0.6131, 0.0539, 0.6291], ["O", 0.7261, 0.2494, 0.5661], ["O", 0.2557, 0.0602, 0.7104], ["O", 0.155, 0.1269, 0.4712], ["O", 0.825, 0.8959, 0.603], ["O", 0.1022, 0.7994, 0.1282], ["O", 0.2398, 0.2903, 0.714], ["Be", 0.633, 0.3422, 0.0165], ["Zr", 0.0346, 0.8808, 0.9434], ["O", 0.7138, 0.425, 0.7277], ["O", 0.9728, 0.0841, 0.353], ["O", 0.5534, 0.6115, 0.9447], ["O", 0.0416, 0.1515, 0.8203], ["Zr", 0.3957, 0.6661, 0.3228], ["O", 0.6175, 0.094, 0.2628], ["Zr", 0.5675, 0.7648, 0.8078], ["O", 0.1218, 0.5653, 0.0072], ["Be", 0.8057, 0.3804, 0.1079], ["Be", 0.6649, 0.4409, 0.2879], ["Zr", 0.612, 0.2386, 0.732], ["O", 0.7763, 0.3433, 0.959], ["Zr", 0.2987, 0.2047, 0.5552], ["Zr", 0.577, 0.1538, 0.4472], ["O", 0.2199, 0.6042, 0.2189], ["Be", 0.1852, 0.1683, 0.7915], ["O", 0.6828, 0.5682, 0.5434], ["O", 0.1318, 0.2437, 0.2619], ["O", 0.9587, 0.6754, 0.2826], ["O", 0.2014, 0.0205, 0.2208], ["O", 0.4126, 0.8889, 0.7244], ["O", 0.043, 0.7223, 0.8286], ["O", 0.4565, 0.7242, 0.1548], ["Zr", 0.8947, 0.8451, 0.4151], ["O", 0.8389, 0.2356, 0.1472], ["Be", 0.4656, 0.3523, 0.3573], ["Be", 0.0477, 0.5911, 0.8799], ["Be", 0.0088, 0.1557, 0.4789], ["Be", 0.1397, 0.7825, 0.4845], ["O", 0.1335, 0.489, 0.7957], ["O", 0.8993, 0.4861, 0.1295], ["O", 0.7342, 0.6709, 0.7569], ["Be", 0.7301, 0.0133, 0.8847], ["Be", 0.8048, 0.1322, 0.5412], ["O", 0.602, 0.5876, 0.2983], ["Be", 0.1225, 0.1062, 0.33], ["O", 0.7356, 0.7481, 0.4189], ["O", 0.8018, 0.486, 0.3575], ["Be", 0.1547, 0.6625, 0.1089], ["O", 0.9273, 0.5084, 0.8818], ["O", 0.9356, 0.9246, 0.7947], ["O", 0.6031, 0.3335, 0.3645], ["Be", 0.9133, 0.981, 0.6719], ["Zr", 0.8222, 0.4209, 0.557], ["O", 0.481, 0.1447, 0.8427], ["Be", 0.7152, 0.6033, 0.3974], ["O", 0.3935, 0.2319, 0.3807], ["O", 0.7581, 0.0615, 0.4312], ["Zr", 0.8906, 0.1796, 0.9567], ["O", 0.0147, 0.0552, 0.0467], ["O", 0.8942, 0.7855, 0.0368], ["Zr", 0.1437, 0.1832, 0.0876], ["O", 0.4824, 0.2563, 0.5994], ["Be", 0.1357, 0.8879, 0.2384], ["Zr", 0.3639, 0.9889, 0.8802], ["Zr", 0.6182, 0.6364, 0.1134], ["O", 0.2013, 0.3828, 0.4688], ["Be", 0.6615, 0.5607, 0.6895], ["O", 0.9329, 0.1087, 0.6071], ["O", 0.3123, 0.5202, 0.6245], ["Be", 0.0985, 0.6196, 0.327], ["Be", 0.2288, 0.5205, 0.515], ["O", 0.0319, 0.3129, 0.0124], ["O", 0.3436, 0.4628, 0.8763], ["O", 0.5957, 0.8267, 0.6115], ["Be", 0.9686, 0.2025, 0.7133], ["O", 0.6831, 0.9094, 0.8079], ["O", 0.4691, 0.6748, 0.4921], ["O", 0.4236, 0.016, 0.5049], ["O", 0.2436, 0.8596, 0.5489], ["Be", 0.2117, 0.4981, 0.9149]]}, "run_times": ["r²SCAN and HSE06 on the channel's crystal in our DFT code (4 atoms): 11 s on 16 vCPUs (Intel Xeon).", "melt, quench and vibrations of the glass with PET-MAD, 6 runs (124 atoms): 2,640 to 2,899 s each on 4 vCPUs (AMD EPYC).", "r²SCAN relaxation of the glass in our DFT code, 6 runs (124 atoms): 126 to 358 s each on 16 vCPUs (AMD EPYC, Intel Xeon).", "levels of the glass in our DFT code, once with HSE06 and twice with dielectric-dependent PBE0, 6 runs (124 atoms): 159 to 272 s each on 16 vCPUs (AMD EPYC, Intel Xeon).", "melt and quench of the insulator on the channel with PET-MAD, 10 runs (308 atoms): 1,597 to 2,443 s each on 16 vCPUs (AMD EPYC).", "r²SCAN relaxation of the stack in our DFT code, 10 runs (398 atoms): 273 to 1,484 s each on 16 vCPUs (AMD EPYC, Intel Xeon)."]}